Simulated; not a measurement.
{"material": "amorphous Si₇₀Ba₂₀Y₁₀ oxynitride with 16% N", "nominal_atomic_percent": {"Ba": 7.63, "N": 9.89, "O": 51.94, "Si": 26.71, "Y": 3.82}, "how_its_cells_were_made": "The learned potential PET-MAD-S 1.6 cooled 6 melts of about 101 atoms (starting temperature 3900 to 4200 K) at 87 to 93 K/ps, with its pressure corrected to DFT's, to 45% of their starting temperature, and then to 300 K in a few ps. VASP, in r²SCAN+rVV10 without spin, then relaxed each glass's atoms and volume at 0 K. Springs kept the hot anions from pairing. So fast a quench leaves more disorder than a real glass has, and the composition may really crystallise or unmix.", "cell": "Number 5 of 6. One cell's values scatter about the glass's.", "atoms_in_the_cell": {"Ba": 7, "N": 10, "O": 52, "Si": 27, "Y": 4}, "structure": {"method": "A learned potential's quench, last relaxed in r²SCAN+rVV10 by our DFT code.", "cubic_cell_side_angstrom": 11.149, "positions_angstrom": {"Ba": [[4.44, 3.01, 7.1], [0.14, 8.11, 5.42], [6.17, 8.82, 1.52], [9.36, 2.4, 9.3], [7.37, 6.56, 4.94], [7.84, 10.73, 6.0], [6.5, 4.95, 10.65]], "N": [[1.38, 1.35, 5.93], [3.4, 0.67, 4.19], [3.68, 6.07, 3.68], [8.18, 3.68, 3.99], [9.08, 10.85, 11.11], [10.05, 1.73, 4.73], [6.39, 0.48, 10.75], [0.52, 9.85, 0.58], [5.27, 0.47, 2.23], [6.08, 1.8, 4.79]], "O": [[5.21, 2.66, 0.51], [0.79, 3.86, 0.46], [2.65, 2.04, 0.63], [10.6, 6.02, 10.99], [5.28, 10.44, 4.83], [1.17, 1.78, 3.18], [10.29, 4.6, 8.56], [5.9, 7.0, 8.63], [7.44, 2.06, 1.73], [4.87, 7.28, 6.1], [8.5, 4.42, 1.19], [8.93, 7.75, 0.92], [3.76, 6.66, 0.85], [7.62, 8.53, 7.34], [0.95, 9.99, 8.93], [10.29, 0.24, 2.38], [10.41, 8.32, 9.84], [8.28, 6.87, 9.65], [9.45, 6.51, 6.57], [1.87, 7.88, 10.41], [4.52, 9.06, 8.24], [3.42, 4.2, 10.37], [3.31, 0.26, 9.23], [2.81, 3.39, 4.62], [1.09, 4.98, 3.35], [3.53, 9.28, 0.88], [8.04, 8.66, 3.3], [1.67, 10.04, 3.03], [3.32, 10.72, 6.72], [1.57, 7.68, 1.81], [9.54, 6.45, 3.19], [3.67, 4.23, 1.88], [5.47, 0.43, 7.93], [3.23, 6.77, 7.95], [2.36, 4.33, 7.81], [8.12, 2.84, 6.29], [10.43, 1.14, 7.46], [5.39, 8.0, 3.65], [7.79, 0.3, 8.76], [6.02, 4.38, 5.71], [10.59, 8.72, 2.85], [0.08, 1.29, 0.26], [10.54, 10.42, 5.64], [6.45, 2.7, 8.98], [10.42, 4.2, 5.94], [7.15, 9.12, 9.93], [0.68, 6.24, 7.52], [5.92, 5.76, 1.85], [3.16, 8.79, 4.92], [1.16, 2.54, 9.5], [2.22, 5.86, 5.58], [10.0, 2.83, 2.33]], "Si": [[10.45, 11.07, 0.77], [3.73, 3.35, 0.52], [2.74, 7.89, 0.67], [9.34, 3.19, 5.24], [10.36, 5.37, 7.15], [7.76, 10.62, 10.23], [9.21, 7.89, 2.56], [10.69, 1.59, 3.16], [2.43, 4.97, 4.18], [9.57, 7.21, 10.65], [0.8, 9.1, 2.11], [2.2, 5.76, 7.16], [4.36, 5.73, 2.12], [4.64, 7.54, 7.7], [5.18, 0.76, 3.92], [6.1, 1.38, 1.07], [1.17, 2.4, 11.11], [0.68, 9.05, 10.16], [3.66, 10.35, 5.15], [4.21, 7.5, 4.55], [6.37, 1.13, 9.14], [2.15, 1.85, 4.54], [6.9, 3.19, 5.12], [7.32, 7.94, 8.76], [8.36, 3.28, 2.31], [10.91, 0.81, 5.93], [4.15, 10.62, 8.14]], "Y": [[1.16, 4.92, 9.69], [1.43, 0.77, 8.18], [2.98, 0.03, 1.8], [10.68, 5.08, 1.88]]}}, "density": {"method": "The volume that VASP's r²SCAN+rVV10 gave after the learned potential's quench.", "known_error": "It was 4% from the measured density (root mean square) in 45 oxide glasses and dense films.", "g_per_cm3": 3.65}, "thermal_conductivity": {"method": "Calculated by the harmonic theory of Allen and Feldman, in r²SCAN+rVV10 without spin, by our plane-wave PAW DFT code. That relaxed the cell's atoms again at its volume, to 0.003 eV/Å, and found its force constants by perturbation theory, at 500 eV and Γ. They were interpolated to 4×4×4 wavevectors, with the long-ranged forces of the Born charges. A mode's diffusivity sums its couplings to the others by the heat flux, and we gave that sum's delta function a Gaussian's standard deviation of 1.4 meV, which is four spacings of the lower half of the modes. The modes have Bose–Einstein statistics, and the structure is frozen at every temperature. Anharmonicity, the long free paths of sound waves, any electrons' heat and a film's interfaces are left out.", "known_error": "It usually reads low, and it failed its check on films. For about 55 bulk oxide glasses at room temperature, it gave a median 0.8 of the measured value, and 0.65 to 1.1 for eight in ten. About a quarter of those were measured as diffusivities, which we multiplied by our own heat capacities. For 19 oxide and nitride films the median was 0.8 too, but that range was 0.5 to 1.6, and it predicted the changes between one laboratory's films no better than assuming none. In–Zn and In–Ga–Zn oxides read 0.45 to 0.75, and no oxide of Hf or Zr could be checked. Other temperatures are nearly unchecked, and the cold values can be much lower still, as Si₃N₄'s was at 100 K.", "at_300_k_w_per_m_k": 0.694, "along_x_y_and_z_at_300_k_w_per_m_k": [0.765, 0.685, 0.63], "by_temperature_w_per_m_k": {"100 K": 0.361, "150 K": 0.488, "200 K": 0.577, "250 K": 0.644, "300 K": 0.694, "400 K": 0.762, "500 K": 0.805, "600 K": 0.833}}, "dielectric_response": {"method": "Perturbation theory in r²SCAN+rVV10 by our DFT code, on a shifted 2×2×2 mesh, with the ions' part from the harmonic modes at Γ. One soft mode can dominate that part in a cell.", "known_error": "These weren't themselves checked against measurements. In 356 oxide cells both constants were a median 2% above those of a method in VASP, whose static constant erred by about 25% against measured oxides. That one was 1.6 to 1.8 times too high for five of nine films with much La or Zr, and only 0.4 to 0.6 of the four highest measured constants, those of Nb₂O₅, SrTa₂O₆, LaLuO₃ and a bismuth borate.", "electronic_dielectric_constant": 2.94, "static_dielectric_constant": 9.49, "mean_born_charges_e": {"Ba": 2.7, "N": -2.2, "O": -1.86, "Si": 3.15, "Y": 3.65}}, "run_times": ["r²SCAN+rVV10 relaxation, perturbation theory with a field and Allen–Feldman sums in our DFT code (100 atoms): 520 s on 16 vCPUs (AMD EPYC)."]}